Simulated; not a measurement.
{"title": "A matched pair for the selective deposition of Mo: MoCl₅, with SiMe₃(NMe₂) as the inhibitor, on W(110) and on Si₃N₄", "precursor": "MoCl₅ [molybdenum pentachloride]", "inhibitor": "SiMe₃(NMe₂) [(dimethylamino)trimethylsilane]", "co-reactant": "H₂ [hydrogen]", "series": ["Selective deposition: each precursor, after SiMe₃(NMe₂) [(dimethylamino)trimethylsilane], on two surfaces. The first is bare W(110), and the second is amorphous Si₃N₄ with 4.3 NH₂ and 4.3 NH per nm²", "Selective deposition: MoCl₅ [molybdenum pentachloride], after each inhibitor, on two surfaces. The first is bare W(110), and the second is amorphous Si₃N₄ with 4.3 NH₂ and 4.3 NH per nm²"], "method": "Plane-wave PAW DFT, on periodic slabs. Learned potentials quenched any glass and proposed the poses and paths, and r²SCAN+rVV10 refined the lowest, so it gives the structures, bond lengths and charges. The other functionals' energies are single points on those structures, with hybrids only where the slab has a gap. A lower pose or path may exist, and only a few sorts of first reaction were searched. On a layer those were up to three sorts at what is left of the surface, and one attack on the inhibitor.", "known_errors": "Such calculations failed our test of whether they predict a measured selectivity. A kinetic rule, which we fixed beforehand, turned their energies into a call of growth on one surface, on the other, or with no selectivity. It was right for 22 of 50 published cases (44%), where always saying “no selectivity” is right for 25. Of the 25 selective cases it got 6 and had 3 backwards, and it called 9 of the other 25 selective. Where all the functionals agreed it was right for 19 of 38. On 24 further cases it got 11, as does that same guess. This tests the slabs, the energies and that rule together, and says nothing of any one energy's accuracy. The simpler comparisons of rates that are given here weren't tested themselves, and neither they nor the methods' agreement should be read as a forecast of whether or where a film grows. Each surface is one small, ideal patch, which is taken to stay as it is. A rate is that of the most reactive site that was found, however scarce, so a face with few such sites can seem as reactive as one with many. Steps, grain boundaries, dirt, later reactions, the precursor's decomposition in the gas and the growth of nuclei are left out, so a ratio of first steps' rates isn't a film's selectivity. This method's transition states missed our check against measurements: r²SCAN+rVV10 put 18 of 19, mostly of small molecules on silicon and metals, lower against the gas than experiments do, and was off by 0.38 eV on average (76% of their mean size, or 3.7 decades in a rate at 250 °C), and rev-vdW-DF2 by 0.30 eV (59%). A second check judged r²SCAN+rVV10's mean errors by pass marks that we fixed beforehand. Its measurements are mostly of small molecules, and its desorptions mostly of weakly bound ones, near 200 K. The 55 free-energy barriers to desorption from metals were 22% off, mostly too high, which passes, but is no better than guessing one value for all (rev-vdW-DF2 was 30% off, mostly too low, and misses). Without Au and Ag r²SCAN+rVV10's error is 32%, which would miss. The 31 on bare oxides and graphite were 18% off, which passes (rev-vdW-DF2 was 29% off, and misses). The 20 prefactors of desorption were 1.5 decades off, mostly too high, which only just passes, but is no better than guessing one value for all. The 16 free-energy barriers to a first reaction on metals were 26% off, mostly too low, which misses (rev-vdW-DF2 was 26% off, mostly too low, and misses). The 14 free-energy barriers to a layer's decomposition on metals were 51% off, mostly too high, which misses, and is no better than guessing one value for all (rev-vdW-DF2 was 50% off, and misses). The worst was four times too high, in a perfect layer that left its fragments no free site, and 3 more layers gave no value. The 10 chances that a precursor reacts at a collision were 4.2 decades off, too high in 8, which misses, and is no better than guessing one value for all (rev-vdW-DF2 was 4.0 decades off, too high in 8, and misses). About half of those references are our estimates from the dose that saturates a face, whereas the calculation is for its best site. The 12 chances that H₂ or CH₄ reacts at a collision with a metal were 1.6 decades off, too high in 12, which passes (rev-vdW-DF2 was 1.0 decades off, too high in 10, and passes). The 43 full layers' densities were 27% off, which misses. On metals the outcome was right for 42 of 43 molecules that react on heating, and 18 of 27 that leave whole, which misses. Another 5 of its slowest cases hadn't ended. No rate was checked for a precursor of Mo, Ru or Hf, on a native oxide, or for any precursor on a layer. The Si₃N₄ slab isn't in its lowest form. The values here count from the slab as it was prepared, unless they say otherwise.", "definitions": "Energies are electronic ones, in eV, with no zero-point term. A binding energy, a top and a reaction energy count from the surface and the molecule apart, and are negative where they lie lower. A reaction's top is its highest saddle, or what stands in for one, and its products may lie higher still. Its barrier is that top above the whole molecule's bound state, as it's given. No barrier was searched between that state and the gas or a path's start, so the desorption barrier is taken as the binding's size. A reaction's values are those of the site where its path was followed, and its product may lie lower at another. A table of the fastest reaction's rates takes each method's own fastest at each temperature. But on a layer each reaction's way in from the gas was followed too, and gives the top where it's the harder step. A layer's loss counts from the intact layer, with any co-reactant apart. It's that of one of the better-held molecules, so a weaker one may go sooner, and the last ones later. A method that has no value for it is given r²SCAN+rVV10's in the fates. Those and the uptakes are a freshly dosed layer's, before any co-reactant. A star marks what is bound to the surface, and ·H a molecule or ligand that has taken up a hydrogen.", "rates": {"about": "Rates are by transition-state theory, from each named method's energies on r²SCAN+rVV10's structures, with a value for each temperature. The spread is the range of the methods' logarithms. rev-vdW-DF2 and optB88-vdW are close kin, so their agreement shows little. Gases are ideal, with their translation, rigid rotation, symmetry number and spin. Calculated vibrations are r²SCAN+rVV10's harmonic ones, of the whole molecule and of the surface's light atoms that it engages. A small imaginary one counts as real, and any under 50 cm⁻¹ is raised to that. Vibrations from the clean face are r²SCAN+rVV10's harmonic ones for the same sort of state without the inhibitor, so they leave out any entropy that crowding takes. Estimated vibrations come from a rule of ours, which turns a gas's rigid motions into soft vibrations and is fitted to calculated ones, so their prefactors are only typical ones. On 919 calculated states, most of them outside that fit, it misses the free energy's thermal part by 12% on average (about 13-fold in a rate at 280 °C), and by far more with bulky ligands, so it's shifted to match a like calculated state where there is one. Every site is taken to cover 0.2 nm², to match the calculated one, to ignore its neighbours and to trap each molecule that strikes it while it's empty. Desorption follows from that by detailed balance. “At once” marks a constant over kT/h, about 10¹³ s⁻¹, where this theory fails and no spread is given. A reaction's rate is how fast an unreacted site is converted for good, if that were its only reaction. A product can fall back until its by-product leaves, or until a further step uses it up, which is assumed to take a second. Only the time that a site spends unreacted is counted, so a rate can exceed that step's. A layer's group that leaves as a molecule counts as lost only once it's in the gas. An H atom that splits off an arriving molecule on a metal is assumed not to return. The rate includes the wait for a molecule, so it can't exceed the collisions, and methods that all reach that limit may still differ on the barrier. Tunnelling, other conformers and a weakly bound molecule's free gliding are left out, so the spread isn't the whole error. These are single steps on an ideal face, and not rates of growth.", "celsius": [250, 400, 550], "pressures_Pa": {"inhibitor": 100, "co-reactant": 100}}, "surfaces": {"W(110)": {"is": "bare W(110)", "work_function_eV": {"r²SCAN+rVV10": 4.99}}, "Si₃N₄": {"is": "amorphous Si₃N₄ with 4.3 NH₂ and 4.3 NH per nm²", "note": "This is one patch of 1.2 nm² of one glass, whose sites differ from each other and from other patches'. Its top has tetrahedra that share an edge, which may be unusually reactive.", "slab's_band_edges_from_the_vacuum_eV": {"r²SCAN+rVV10": {"highest_filled": -4.53, "lowest_empty": -0.76}, "HSE06-D3(BJ)": {"highest_filled": -5.15, "lowest_empty": -0.75}}}}, "precursor_on_the_clean_surfaces": {"W(110)": {"cell": "1.13 nm², 64 atoms before the gas, 3×3 k-points and 510 eV", "doubts": ["Some of these results are doubtful; see the notes after them."], "whole_molecule": {"held_by": "4 bonds between its Mo and the face's W and 6 bonds between its Cl and the face's W", "shortest_distances_Å": {"its Mo to the face's W": 2.74, "its Cl to the face's W": 2.42}, "its_most_stretched_bond": "Mo–Cl, by 18%", "bader_charge_of_the_bound_molecule_e": -1.73, "binding_energy_eV": {"r²SCAN+rVV10": -6.79, "rev-vdW-DF2": -6.19, "optB88-vdW": -6.05, "spread": "0.74 eV (11%)"}, "vibrations": "calculated", "desorption": {"log10_prefactor_per_second_at_400_C": 18.0, "log10_rate_constant_per_second": {"r²SCAN+rVV10": [-46.1, -31.8, -22.7], "rev-vdW-DF2": [-40.3, -27.3, -19.1], "optB88-vdW": [-39.0, -26.3, -18.2], "spread": [7.1, 5.5, 4.5]}}}, "fastest_reaction_by_r²SCAN+rVV10_at_400_C": {"equation": "MoCl₅ → MoCl₄* + Cl*", "doubts": ["Some of these results are doubtful; see the notes after them."], "sort": "scission of its Mo–Cl bond", "lengths_at_its_top_Å": {"Mo–Cl, parting": 2.69}, "bader_charge_of_the_gas's_atoms_at_its_end_e": -1.92, "vibrations": "calculated", "log10_prefactor_per_second_at_400_C": 12.5, "notes_on_the_results": {"doubts": ["By r²SCAN+rVV10 at 400 °C its product mostly falls back, so its rate rests on the assumed further step, and would be higher if that is quicker, as when its parts move apart on the metal or one of them desorbs."]}}, "notes_on_the_results": {"doubts": ["The search for poses also met a reacted state (MoCl₅ → MoCl₃* + Cl* + Cl*) at about -7.4 eV in r²SCAN+rVV10, below the bound molecule and every product on the surface that is given. No path to it is given, so the molecule may be held more firmly than these values and rates suggest."]}}, "Si₃N₄": {"cell": "1.16 nm², 105 atoms before the gas, 1×1 k-points and 510 eV", "doubts": ["Some of these results are doubtful; see the notes after them."], "whole_molecule": {"held_by": "1 bond between its Mo and the face's N and 2 hydrogen bonds between its Cl and the face's H", "shortest_distances_Å": {"its Mo to the face's N": 1.88, "its Cl to the face's H": 2.08}, "its_most_stretched_bond": "Mo–Cl, by 10%", "bader_charge_of_the_bound_molecule_e": -0.68, "binding_energy_eV": {"r²SCAN+rVV10": -2.49, "rev-vdW-DF2": -2.27, "optB88-vdW": -2.47, "HSE06-D3(BJ)": -2.83, "spread": "0.56 eV (22%)"}, "vibrations": "calculated", "desorption": {"log10_prefactor_per_second_at_400_C": 18.3, "log10_rate_constant_per_second": {"r²SCAN+rVV10": [-4.3, 0.8, 3.9], "rev-vdW-DF2": [-2.2, 2.4, 5.2], "optB88-vdW": [-4.1, 0.9, 4.1], "HSE06-D3(BJ)": [-7.5, -1.8]}}}, "fastest_reaction_by_r²SCAN+rVV10_at_400_C": {"equation": "N–H* + MoCl₅ → N–MoCl₄* + HCl", "sort": "exchange of its Cl with the face's N–H", "lengths_at_its_top_Å": {"N–H, parting": 3.25, "Mo–Cl, parting": 3.53, "Mo–N, forming": 1.92}, "vibrations": "calculated", "log10_prefactor_per_second_at_400_C": 12.4, "notes_on_the_results": {"doubts": ["At its path's end the HCl has given its proton to another atom, so its desorption energy includes its forming again."]}}, "other_reactions": [{"equation": "MoCl₅ → MoCl₅*, with new covalent bonds", "notes_on_the_results": {"doubts": ["At 400 °C its product mostly falls back."]}}], "notes_on_the_results": {"doubts": ["One of the face's protons moved to, or well towards, another atom under the bound molecule. The binding includes that, and no barrier to it was searched for."]}}}, "inhibitor_on_the_clean_surfaces": {"W(110)": {"cell": "1.13 nm², 64 atoms before the gas, 3×3 k-points and 510 eV", "whole_molecule": {"held_by": "1 bond between its N and the face's W", "shortest_distances_Å": {"its N to the face's W": 2.41}, "its_most_stretched_bond": "Si–N, by 6%", "bader_charge_of_the_bound_molecule_e": -0.08, "binding_energy_eV": {"r²SCAN+rVV10": -1.38, "rev-vdW-DF2": -1.11, "optB88-vdW": -1.14, "spread": "0.27 eV (20%)"}, "vibrations": "calculated", "desorption": {"log10_prefactor_per_second_at_400_C": 18.8, "log10_rate_constant_per_second": {"r²SCAN+rVV10": [6.2, 9.0, 10.8], "rev-vdW-DF2": [8.8, 11.1, 12.5], "optB88-vdW": [8.6, 10.9, 12.3], "spread": [2.6, 2.1, 1.7]}}}, "fastest_reaction_by_r²SCAN+rVV10_at_400_C": {"equation": "SiMe₃(NMe₂) → C₅H₁₄NSi* + H*, by C–H scission", "doubts": ["Some of these results are doubtful; see the notes after them."], "sort": "scission of one of its C–H bonds", "lengths_at_its_top_Å": {"C–H, parting": 1.39}, "bader_charge_of_the_gas's_atoms_at_its_end_e": -1.13, "reaction_energy_eV": {"r²SCAN+rVV10": -2.61, "rev-vdW-DF2": -2.16, "optB88-vdW": -2.03, "spread": "0.58 eV (22%)"}, "vibrations": "calculated", "log10_prefactor_per_second_at_400_C": 12.1, "notes_on_the_results": {"doubts": ["By r²SCAN+rVV10 at 400 °C its H could return within a second, so its rate holds only if that H is carried off.", "Its reaction energy is that of a lower form of the product, to which no way was calculated."]}}, "other_reactions": [{"equation": "SiMe₃(NMe₂) → SiMe₃* + NMe₂*", "doubts": ["Some of these results are doubtful; see the notes after them."], "r²SCAN+rVV10": {"reaction_energy_eV": -2.57}, "notes_on_the_results": {"doubts": ["No path was found.", "On its path the molecule comes near its periodic image, so the values include that contact."]}}]}, "Si₃N₄": {"cell": "1.16 nm², 105 atoms before the gas, 1×1 k-points and 510 eV", "whole_molecule": {"held_by": "1 hydrogen bond between its N and the face's H", "shortest_distances_Å": {"its N to the face's H": 2.12}, "bader_charge_of_the_bound_molecule_e": 0.01, "binding_energy_eV": {"r²SCAN+rVV10": -0.71, "rev-vdW-DF2": -0.63, "optB88-vdW": -0.85, "HSE06-D3(BJ)": -0.76, "ωB97M-V": -0.79, "spread": "0.22 eV (31%)"}, "vibrations": "calculated", "desorption": {"log10_rate_constant_per_second": {"r²SCAN+rVV10": [12.0, "at once", "at once"], "rev-vdW-DF2": [12.8, "at once", "at once"], "optB88-vdW": [10.7, 12.2, 13.1], "HSE06-D3(BJ)": [11.5, 12.9, "at once"], "ωB97M-V": [11.3, 12.7, "at once"], "spread": [2.1, null, null]}}}, "fastest_reaction_by_r²SCAN+rVV10_at_400_C": {"equation": "N–H* + SiMe₃(NMe₂) → N–SiMe₃* + HNMe₂", "sort": "exchange of its NMe₂ with the face's N–H", "lengths_at_its_top_Å": {"N–H, parting": 1.58, "H–N, forming": 1.1, "Si–N, forming": 2.41}, "reaction_energy_with_the_by_product_in_the_gas_eV": {"rev-vdW-DF2": -0.34, "optB88-vdW": -0.43, "HSE06-D3(BJ)": -0.54, "ωB97M-V": -0.44}, "desorption_barrier_of_the_by_product_eV": {"r²SCAN+rVV10": 0.5, "rev-vdW-DF2": 0.45, "optB88-vdW": 0.59, "HSE06-D3(BJ)": 0.53, "ωB97M-V": 0.55, "spread": "0.14 eV (28%)"}, "vibrations": "calculated", "log10_prefactor_per_second_at_400_C": 11.4}}}, "inhibitor_layers": {"W(110)": {"form": "a layer of SiC₅H₁₄N from SiMe₃(NMe₂), held by C–W and N–W bonds (SiMe₃(NMe₂) → SiC₅H₁₄N* + ½ H₂)", "molecules_in_the_cell": 3, "molecules_per_nm2": 2.0, "height_Å": 5.4, "bonds_to_the_face": {"Si–W": {"for_each_molecule": 0.3, "mean_Å": 3.18}, "C–W": {"for_each_molecule": 2.3, "mean_Å": 2.36}, "N–W": {"for_each_molecule": 1.0, "mean_Å": 2.4}}, "widest_opening_with_one_missing_Å": 7.0, "energy_of_adding_the_first_eV": {"r²SCAN+rVV10": -1.63, "rev-vdW-DF2": -1.39, "optB88-vdW": -1.34, "spread": "0.29 eV (18%)"}, "loss_by_heat": {"equation": "C₅H₁₄NSi* → CH₂* + C₄H₁₂NSi*", "doubts": ["Only the scission of one of each molecule's Si–C bonds was searched. Its other bonds may part far sooner.", "Some of these results are doubtful; see the notes after them."], "reaction_energy_eV": {"r²SCAN+rVV10": -0.3, "rev-vdW-DF2": -0.24, "optB88-vdW": -0.12, "spread": "0.18 eV (60%)"}, "vibrations": "calculated and estimated", "log10_rate_of_crossing_its_top_per_molecule_per_second": {"r²SCAN+rVV10": [11.0, 11.4, 11.6], "rev-vdW-DF2": [10.9, 11.2, 11.5], "optB88-vdW": [10.2, 10.7, 11.1], "spread": [0.8, 0.7, 0.5]}, "notes_on_the_results": {"doubts": ["By r²SCAN+rVV10 at 400 °C its product mostly falls back, so its rate of crossing is an upper limit on its decomposing by this path.", "In C₅H₁₄NSi* → CH₂* + C₄H₁₂NSi* nothing was followed to the gas. Its products lie where the path ended, which may be far above their lowest places. So the molecule may decompose nearly as fast as it crosses that top."]}}, "loss_by_H₂": {"equation": "C₅H₁₄NSi* + H₂ → SiMe₃(NMe₂) + H*", "doubts": ["Some of these results are doubtful; see the notes after them."], "reaction_energy_with_the_by_product_in_the_gas_eV": {"r²SCAN+rVV10": 0.5, "rev-vdW-DF2": 0.46, "optB88-vdW": 0.57, "spread": "0.11 eV (22%)"}, "vibrations": "calculated", "log10_rate_per_molecule_per_second": {"r²SCAN+rVV10": [1.7, 2.7], "rev-vdW-DF2": [-0.5, 2.0, 2.6], "optB88-vdW": [-0.6, 2.2, 2.9]}, "notes_on_the_results": {"doubts": ["Its path passes through a minimum at -1.58 eV in r²SCAN+rVV10, and its rate includes the wait there, with another state's vibrations standing in for that minimum's.", "Its saddle is very loose, or another motion's.", "The layer is crowded, in that its weakest molecule gains 0.3 eV less than a lone one in r²SCAN+rVV10. Any one molecule's loss can relieve that, so a fast loss may only thin the layer."]}}}, "Si₃N₄": {"no_layer": "No layer was built, since by r²SCAN+rVV10 the whole molecule leaves within a second even at 100 °C, and no reaction that was found would leave a lasting product within an hour at 1 kPa and up to 400 °C."}}, "precursor_on_a_full_layer": {"W(110)": {"note": "These take the layer as given, though r²SCAN+rVV10 doesn't show it to stay at 250 or 400 or 550 °C.", "cell": "1.48 nm², with 147 atoms in the slab and its layer, 2×2 k-points and a cutoff of 510 eV", "doubts": ["Some of these results are doubtful; see the notes after them."], "not_searched": ["No further reaction was searched, since in the learned potential the precursor reacts freely with the face itself."], "whole_molecule": {"held_by": "bonding of its Mo to the face's W and bonding of its Cl to the face's W", "shortest_distances_Å": {"its Cl to the face's W": 2.46, "its Mo to the face's W": 2.65}, "height_of_its_Mo_above_the_undisturbed_layer's_highest_heavy_atom_Å": -2.6, "bader_charge_of_the_bound_molecule_e": -2.02, "binding_energy_eV": {"r²SCAN+rVV10": -5.83, "rev-vdW-DF2": -5.29, "optB88-vdW": -5.38, "spread": "0.54 eV (9%)"}, "vibrations": "estimated", "desorption": {"log10_prefactor_per_second_at_400_C": 18.7, "log10_rate_constant_per_second": {"r²SCAN+rVV10": [-36.8, -24.4, -16.6], "rev-vdW-DF2": [-31.6, -20.4, -13.3], "optB88-vdW": [-32.4, -21.0, -13.8], "spread": [5.2, 4.0, 3.3]}}}, "notes_on_the_results": {"doubts": ["The search moved inhibitors by up to 2.6 Å across the face, and the energies include that. No barrier to those moves was calculated, so the layer may block more than this shows."]}}}, "precursor_on_a_layer_with_one_molecule_missing": {"W(110)": {"note": "These take the layer as given, though r²SCAN+rVV10 doesn't show it to stay at 250 or 400 or 550 °C.", "cell": "1.48 nm², with 126 atoms in the slab and its layer, 2×2 k-points and a cutoff of 510 eV", "whole_molecule": {"held_by": "bonding of its Mo to the face's W and bonding of its Cl to the face's W", "shortest_distances_Å": {"its Cl to the face's W": 2.44, "its Mo to the face's W": 2.66}, "height_of_its_Mo_above_the_undisturbed_layer's_highest_heavy_atom_Å": -2.6, "bader_charge_of_the_bound_molecule_e": -1.93, "binding_energy_eV": {"r²SCAN+rVV10": -7.4, "rev-vdW-DF2": -6.79, "optB88-vdW": -6.77, "spread": "0.63 eV (9%)"}, "vibrations": "estimated", "desorption": {"log10_prefactor_per_second_at_400_C": 18.7, "log10_rate_constant_per_second": {"r²SCAN+rVV10": [-51.9, -36.1, -26.2], "rev-vdW-DF2": [-46.0, -31.6, -22.4], "optB88-vdW": [-45.8, -31.4, -22.3], "spread": [6.1, 4.7, 3.9]}}}, "reactions": "No further reaction was searched, since in the learned potential the precursor reacts freely with the face itself. The products of scission of its Mo–Cl bond didn't keep their bonds as DFT relaxed them."}}, "comparison": {"about": "These are calculated steps on ideal slabs, and no forecast of whether or where a film grows, even where the methods agree. A rule that we built on such steps called 22 of 50 published cases of selective deposition rightly (44%), where always saying “no selectivity” gets 25. What follows comes from the same states as the rates above. The precursor's uptake is how often an empty site gains it for at least a second. Where the bound molecule stays that long, every collision is assumed to count, less any that a calculated saddle before that state turns back. Otherwise it's the collisions times the chance of its likeliest reaction that leaves its central atom there. It has a range where a product can fall back or carry that atom off, or where the whole molecule, if it ignored its neighbours, would fill most sites but leaves within a second, as the further step that uses that state up takes a second or no time. Where r²SCAN+rVV10 has a by-product leave within that second, its calculated exit is the further step, and gives no range. By our own criterion the inhibitor stays where a lone molecule takes the layer's form within 100 s at 100 Pa, and then can't return to the gas within a second. A form that loses an H to a metal, or an acidic one to a bare metallic nitride's N or a metal's adsorbed O (whose hop to the metal is assumed), stays instead unless it's over 0.2 eV uphill in free energy, with that H adsorbed or gone as H₂ at 0.1 Pa, and always where we lack the H's energy. The layer is then taken to be complete, unless heat removes one of its molecules, or takes one over the top of a scission on a metal (other than a β hydrogen's), within a second, which may only thin it, and the precursor then has no rate. Nor has it where a form that wouldn't last crosses such a top, or loses one of two fragments other than H, sooner than it returns to the gas. Otherwise, where no form stays the surface is taken to be clean, though a few molecules may still break there, and where only another form does, whose layer wasn't calculated, the precursor has no rate. A layer is full by our own cut-off on what a further molecule gains, and a missing molecule's site is as it was before the inhibitor came. Further bonds, cross-links and reactions of a molecule's leftover ligands are left out, and only a few sorts of loss were searched. A form that has given off a by-product is assumed not to return, though on a hydroxylated oxide it might, by taking a neighbouring OH's proton.", "the_inhibitor's_fate": {"W(110)": {"note": "These leave out a possible way of decomposing, which wasn't searched.", "r²SCAN+rVV10": ["thins or decomposes", "thins or decomposes", "thins or decomposes"], "rev-vdW-DF2": ["thins or decomposes", "thins or decomposes", "thins or decomposes"], "optB88-vdW": ["thins or decomposes", "thins or decomposes", "thins or decomposes"]}, "Si₃N₄": {"r²SCAN+rVV10": ["reacts too slowly to stay", "reacts too slowly to stay", "reacts too slowly to stay"], "rev-vdW-DF2": ["reacts too slowly to stay", "reacts too slowly to stay", "reacts too slowly to stay"], "optB88-vdW": ["reacts too slowly to stay", "reacts too slowly to stay", "reacts too slowly to stay"], "HSE06-D3(BJ)": ["reacts too slowly to stay", "reacts too slowly to stay", "reacts too slowly to stay"], "ωB97M-V": ["reacts too slowly to stay", "reacts too slowly to stay", "reacts too slowly to stay"]}}, "log10_of_the_precursor's_uptake_on_W(110)_over_that_on_Si₃N₄": {"without the inhibitor": {"r²SCAN+rVV10": [0.0, 0.1, 0.5], "rev-vdW-DF2": [0.0, 0.5, "0.4 to 1.4"], "optB88-vdW": [0.0, 0.0]}}, "at_400_C": {"the inhibitor": "By r²SCAN+rVV10, on W(110) the inhibitor thins or decomposes, and on Si₃N₄ it reacts too slowly to stay. On W(110) the layer's form lasts only if the H that it loses is carried off. On W(110) heat breaks up a better-held molecule of the layer in very roughly 10^-11 s (C₅H₁₄NSi* → CH₂* + C₄H₁₂NSi*, -0.3 eV), though its fragments may rejoin. What that leaves can differ from the calculated gap. On W(110) H₂ removes a better-held molecule of the layer in very roughly 10^-2 s (C₅H₁₄NSi* + H₂ → SiMe₃(NMe₂) + H*, +0.5 eV), which may only thin it, as it's crowded. What that leaves can differ from the calculated gap.", "without the inhibitor": "By r²SCAN+rVV10, on W(110) the precursor binds by 6.8 eV and stays, and is assumed to be taken up at every collision, which is an upper limit, as any barrier on its way in is left out. On Si₃N₄ the precursor is taken up by reacting (N–H* + MoCl₅ → N–MoCl₄* + HCl), at about 10^4 s⁻¹. On Si₃N₄ that uptake is an empty site's, but most sites hold the whole molecule, and so react at about 10^2 s⁻¹. Its calculated uptake is within tenfold on the two by all 3 methods. It's over 1 s⁻¹ on both by all 3 methods."}}, "run_times": {"about": "Measured hours of all the calculations that this pair draws on, most of which other records share. A card is a GPU.", "programs": ["dft", "dft", "PET-MAD-S 1.6.0", "simple-dftd3 1.7"], "r²SCAN+rVV10": {"core_hours": 1278.63}, "rev-vdW-DF2": {"core_hours": 124.89}, "optB88-vdW": {"core_hours": 98.57}, "HSE06-D3(BJ)": {"core_hours": 0.08, "card_hours": 0.08}, "ωB97M-V": {"core_hours": 0.1, "card_hours": 0.05}, "searches, and other runs": {"core_hours": 287.84, "card_hours": 0.13}}}